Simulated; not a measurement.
{"formula": "Tl2SnSeS", "space_group": "P2_1/m", "property": "electric field gradients and quadrupole couplings", "method": {"name": "r²SCAN+rVV10", "program": "dft", "known_error": "In our tests on 74 crystals, 83 quadrupole couplings of various elements lay typically 10% from the measured ones, and within 25% four times in five, though small ones can be far off."}, "notes": ["The gradients are for atoms at rest. Vzz is the tensor's principal value of largest size. A coupling is the size of eQVzz/h, for the isotope's tabulated quadrupole moment Q (Stone, IAEA, INDC(NDS)-0833, 2021). A site's number counts its element's sites in the structure's order.", "Spin–orbit coupling is left out, which can move the gradients at and beside Tl and Sn. In our tests it moved some heavy elements' by next to nothing, and Bi's in Bi₂Se₃ by over half.", "We haven't compared a gradient at Tl1 and Tl2 with measurement, so the known error doesn't cover it.", "The remaining notes are on the crystal's structure and ground state.", "Without spin–orbit coupling, a narrow gap in r²SCAN+rVV10 of a compound of Sb, Te, Hg or Tl can be too wide as well as too narrow."], "caution": "Some of these results are doubtful; see the notes after them.", "values": {"sites": {"Tl1": {"Vzz_1e21_V_per_m2": -10.2, "asymmetry": 0.94}, "Tl2": {"Vzz_1e21_V_per_m2": -11.9, "asymmetry": 0.37}, "Sn": {"Vzz_1e21_V_per_m2": -12.8, "asymmetry": 0.12}, "Se": {"Vzz_1e21_V_per_m2": -16.1, "asymmetry": 0.65}, "S": {"Vzz_1e21_V_per_m2": 6.71, "asymmetry": 0.13, "Vzz_axis": "towards a neighbouring Sn", "isotope": "33S", "quadrupole_coupling_size_MHz": 11.3, "highest_NQR_line_MHz": 5.64}}}, "structure": {"cell": {"a": 8.767, "b": 4.162, "c": 8.914, "beta": 111.43}, "sites": [["Tl", "2e", 0.1083, 0.25, 0.3282], ["Tl", "2e", 0.2389, 0.25, 0.8519], ["Sn", "2e", 0.4934, 0.25, 0.3582], ["Se", "2e", 0.5874, 0.25, 0.8554], ["S", "2e", 0.796, 0.25, 0.426]], "relaxed_in": "r²SCAN+rVV10", "starting_structure": "a calculated one from the Alexandria database"}, "ground_state": {"method": "r²SCAN+rVV10", "program": "dft", "energy_above_hull_meV_per_atom": 14, "magnetic_order": "none"}, "notes_on_the_results": {"notes": ["By Löwdin's projections, S's p orbital along the axis of Vzz holds 1.41 electrons, and the two across it 1.60 each on average. These counts move charge from anions to cations, so they compare only between sites with like neighbours, and to about 0.03 electron. In our tests an imbalance of under 0.2 electron followed the gradient poorly.", "Where the asymmetry is near 1, Vzz's sign and axis say little."]}, "run_times": {"this_property": ["r²SCAN+rVV10 single point with electric field gradients (10 atoms, 144 k-points): 12 s on 16 vCPUs (Intel Xeon).", "r²SCAN+rVV10 single point (10 atoms, 144 k-points): 15 s on 16 vCPUs (Intel Xeon).", "Together these used 7.2 vCPU-minutes."]}}